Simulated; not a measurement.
{"formula": "Bi2(SeO3)2(SeO4)", "space_group": "C2/c", "property": "point defect", "of": {"defect": "Cl on O's site", "site": ["O", "8f", 0.2053, 0.3995, 0.0185]}, "method": {"name": "HSE06 supercell at one k-point, with the atoms held where r²SCAN left them after a search in PBEsol, and corrected for its size", "program": "VASP 6.6.1, with our DFT code for the band gap and the permittivities, and pydefect 0.10.1 for the correction", "known_error": "Twenty donors' levels were 0.13 eV from measured ones on average, but the eight deeper than 0.1 eV were 0.3 off and the worst 1.2."}, "notes": ["Charges from +1 to −1 were calculated, in a supercell of 90 atoms whose images lie 9.7 Å apart. There, at one mean-value k-point, away from Γ, VASP relaxed ten defect structures with PBEsol, and then, with r²SCAN, the best at each charge that the defect held. A relaxation stops, often at its first step in the second functional, once it is predicted to gain under 4 meV more in the first or 8 meV in the second, and that gain is counted. One that runs out of steps may have up to 50 meV left. The size correction (after Kumagai and Oba) uses a static permittivity of 12 to 22 by axis. Of three sites it is on the one that is lowest at a charge of +1, by 0.21 and 0.44 eV in PBEsol. Its other charges were started only there, and on another site its levels may differ. Of the five sites that O has, only three were calculated.", "Only the nearest neighbours are listed, so longer bonds may be left out.", "The remaining notes are on the crystal's structure and ground state.", "With spin–orbit coupling a gap in r²SCAN is usually too narrow, so it needn't be nearer the real one than the gap without."], "caution": "Some of these results are doubtful; see the notes after them.", "structure": {"cell": {"a": 15.994, "b": 7.568, "c": 8.089, "beta": 112.99}, "sites": [["Bi", "8f", 0.18, 0.1536, 0.1505], ["Se", "4e", 0, 0.8911, 0.25], ["Se", "8f", 0.1261, 0.4271, 0.4675], ["O", "8f", 0.0196, 0.2282, 0.9318], ["O", "8f", 0.0927, 0.0121, 0.305], ["O", "8f", 0.1294, 0.3747, 0.2654], ["O", "8f", 0.1914, 0.2711, 0.6112], ["O", "8f", 0.2053, 0.3995, 0.0185]], "relaxed_in": "r²SCAN", "starting_structure": "a measured one from the Crystallography Open Database"}, "values": {"host_band_gap_eV": 4.99, "stable_charges": [1, 0, -1], "transition_levels": [{"charges": "+1/0", "above_valence_band_eV": 2.48, "below_conduction_band_eV": 2.51}, {"charges": "0/-1", "above_valence_band_eV": 3.25, "below_conduction_band_eV": 1.74}]}, "ground_state": {"method": "r²SCAN", "program": "our DFT code", "energy_above_hull_meV_per_atom": 0, "magnetic_order": "none"}, "notes_on_the_results": {"notes": ["VASP then ran HSE06 on three of the defect's structures and on the perfect cell, with the atoms held. Those are the states that were stable in r²SCAN or might become so, and the hybrid hasn't tested any other charge. The valence-band top is the perfect cell's highest level, moved by r²SCAN's step from its k-point to the true top, and the gap of 5.0 eV is HSE06's by our DFT code. These values leave out spin–orbit coupling, which narrows the ground state's gap by 0.41 eV.", "As the Fermi level rises through the gap, the defect's charge goes from +1 to 0, then −1. (+1/0) lies 2.48 eV above the valence-band top and 2.51 eV below the conduction-band bottom. (0/−1) lies 3.25 eV above the valence-band top and 1.74 eV below the conduction-band bottom.", "Counting from the valence-band top, the study from r²SCAN's energies, in the same gap, has (+1/0) at 2.48 eV; (0/−1) at 3.19 eV.", "At a charge of +1, it has 1 Se at 2.46 Å, 2 Bi at 2.75 to 2.90 Å and 2 O at 2.98 Å, where O had 1 Se at 1.76 Å, 2 Bi at 2.26 to 2.71 Å and 2 O at 2.58 to 2.72 Å, and one O atom has moved 0.8 Å off its site. At a charge of 0, with one unpaired electron and 62% of the atoms' spin on one Se, it has 3 Bi at 2.59 to 3.08 Å, 6 O at 2.89 to 3.16 Å and 1 Se at 2.94 Å, where O had 1 Se at 1.76 Å, 3 Bi at 2.26 to 3.22 Å and 6 O at 2.58 to 3.10 Å, and lies 0.3 Å off the site, and one Se atom has moved 1.0 Å away from the defect's site. At a charge of −1, it has 3 Bi at 2.56 to 3.06 Å, 5 O at 2.82 to 3.10 Å and 1 Se at 3.10 Å, where O had 1 Se at 1.76 Å, 3 Bi at 2.26 to 3.22 Å and 5 O at 2.58 to 3.10 Å, and one Se atom has moved 1.2 Å away from the defect's site.", "In the study in r²SCAN, the last electron at a charge of −1 is bound hardly more deeply, if at all, than one that traps itself in the perfect crystal, which gains 1.80 eV with its self-interaction avoided. So it may belong or pass to the host, and that charge may not be stable. In such a compound of Bi, HSE06's gap may be too wide as well as too narrow, and the levels' depths err with it.", "The remaining notes are on the crystal's structure and ground state.", "The ground state's band edges weren't searched for again with spin–orbit coupling, so its gap with that may be too wide.", "Without spin–orbit coupling, a wide gap in r²SCAN of an oxide of Bi is typically within about 10% of the measured edge of absorption."]}, "run_times": {"this_property": ["Our DFT code, r²SCAN single point (30 atoms, 3×3×3 k-mesh): 13 s on 4 vCPUs (AMD EPYC 9R45).", "Our DFT code, HSE06 single point with band energies (30 atoms, 16 k-points, bands at 3 k-points): 1.7 min on 16 vCPUs (AMD EPYC).", "Our DFT code, r²SCAN single point with band energies (30 atoms, 48 k-points, bands at 4 k-points): 16 s on 4 vCPUs (AMD EPYC 9R45).", "Our DFT code, r²SCAN DFPT Γ-point phonons, permittivity and Born charges with their ground state (30 atoms, 3×3×3 k-mesh, 3×3×3 k-mesh for the density and further k-points of its own for the field's response): 75 s on 16 vCPUs (AMD EPYC).", "pydefect, finite-size charge corrections, 11 runs: 2 to 3 s each on 4 vCPUs, summing to 25 s.", "Its runs, timed or not, include those on the perfect crystal, and the semilocal search for the defect's structures."]}}